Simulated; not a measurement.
{"material": "MoIr on GaAs(110)", "family": "metallic compounds on III–V and II–VI semiconductors", "design": {"semiconductor": "GaAs", "face": "(110)", "contact": "MoIr"}, "name": "MoIr on GaAs(110)", "semiconductor": "GaAs", "semiconductor_face": "(110)", "contact": "MoIr", "contact_structure": "relaxed from COD 1523679", "contact_space_group": "Pmma", "spin": "none, so any magnetic order is left out", "terminating_element": null, "segregated_element": null, "method": "Periodic cells of alternating semiconductor and contact, each with two interfaces and its own orientation of the contact, which takes the strain. The learned potential PET-MAD chose each cell's endings and arrangement. Our DFT code then relaxed all but the semiconductor's middle in r²SCAN (PAW, 480 eV). A barrier joins r²SCAN's Fermi level to the bulk's HSE06 band edges through the electrostatic potential in that middle, with spin–orbit coupling in the valence edge. It and the interface energy are means of the cell's two interfaces. The interface energy is against the bulk semiconductor and the strained contact, whose strain energy is the learned potential's, at the chemical potentials given, which are in the middle of any range that is left free, and against the pure element for any added atoms. That with no reservoir has each cell at the potentials that favour it least, of those that the two crystals allow. A relaxation has settled once its forces are under 0.12 eV/Å and the next step promises under 0.03 eV, or once they are under 0.35 eV/Å and two steps have gained under 0.03 eV.", "check_against_measurements": {"summary": "This method failed its comparison with measurements on such contacts. Against 47 published barriers of cleanly laid contacts on III–V crystals, nearly all pure metals and two on an antimony-covered face, it was 0.30 eV off (root mean square), and 0.19 eV too low on average. The difference between two contacts on one crystal was 0.22 eV off, which is worse than the 0.17 eV of predicting none, though the difference between two semiconductors under one metal did beat that. These compounds, the ordered alloys and interface energies are unchecked. So these values are this method's, and aren't known to be a real contact's.", "properties": {}}, "notes": ["arsenic's chemical potential is against its layers as r²SCAN relaxed them, which lie much further apart than in grey arsenic", "every interface is clean and at 0 K; the search lets the outer 3 to 4 Å of each crystal mix, which for a reactive metal can take up most or all of the contact, as that may be only 11 Å thick", "the search is short and can miss the lowest arrangement, and the barriers have no image lowering or band bending", "the k-mesh is shifted to leave out the zone's centre, so states at a band's very edge aren't sampled; a negative barrier means that the Fermi level lies in the band, and its size is rough", "VASP supplied the band edges' small steps from the k-mesh to the true extrema, and the spin–orbit shift"], "electron_barrier_eV": 0.45, "hole_barrier_eV": 0.77, "hse06_band_gap_eV": 1.23, "interface_energy_J_per_m2": 1.24, "interface_energy_with_no_reservoir_J_per_m2": 1.41, "values_are": "means over the cells", "cells_without_a_result": 0, "barrier_standard_error_eV": 0.1, "barrier_standard_error_is": "from the 0.14 eV by which such a contact's cells usually scatter", "chemical_potentials_against_the_elements_eV": {"Ga": -0.45, "As": -0.45, "Mo": -0.34, "Ir": -0.34}, "cells": [{"contact_face": "(101)", "contact_strains_percent": [4.0, -3.1], "area_angstrom2": 91.0, "formula": "As52Ga53Ir50Mo40", "electron_barrier_eV": 0.46, "hole_barrier_eV": 0.77, "interface_energy_J_per_m2": 1.15, "k_mesh": [4, 2, 1], "largest_force_eV_per_angstrom": 0.097, "relaxation_settled": true, "thickest_mixed_layer_angstrom": 0.0, "contact_atoms": 90, "contact_atoms_over_3.6_angstrom_from_the_semiconductors": 52, "structure_from_the_learned_potential": {"lattice_angstrom": [[4.01, 5.671, 0.0], [-12.029, 5.671, 0.0], [-1.826, -0.763, 40.691]], "species": ["Ir", "Ir", "Ir", "Ir", "Ir", "Mo", "Mo", "Mo", "Mo", "Mo", "Mo", "Mo", "Mo", "Mo", "Mo", "Ir", "Ir", "Ir", "Ir", "Ir", "Ir", "Ir", "Ir", "Ir", "Ir", "As", "Ga", "As", "Ga", "As", "As", "Ga", "Ga", "As", "As", "As", "Ga", "Ga", "Ga", "As", "Ga", "Ga", "Ga", "Ga", "Ga", "As", "As", "As", "As", "Ga", "As", "Ga", "As", "Ga", "As", "Ga", "As", "Ga", "As", "Ga", "As", "Ga", "As", "Ga", "As", "Ga", "As", "Ga", "As", "Ga", "As", "Ga", "As", "Ga", "As", "Ga", "As", "Ga", "As", "Ga", "As", "Ga", "As", "Ga", "As", "Ga", "As", "Ga", "As", "Ga", "As", "Ga", "As", "Ga", "As", "Ga", "As", "Ga", "As", "Ga", "As", "Ga", "As", "Ga", "As", "As", "As", "As", "As", "Ga", "Ga", "Ga", "Ga", "Ga", "As", "Ga", "Ga", "As", "Ga", "As", "As", "Ga", "Ga", "As", "As", "Ga", "Ga", "Ga", "As", "As", "Ir", "Ir", "Ir", "Ir", "Ir", "Ir", "Ir", "Ir", "Ir", "Ir", "Mo", "Mo", "Mo", "Mo", "Mo", "Mo", "Mo", "Mo", "Mo", "Mo", "Ir", "Ir", "Ir", "Ir", "Ir", "Ir", "Ir", "Ir", "Ir", "Ir", "Mo", "Mo", "Mo", "Mo", "Mo", "Mo", "Mo", "Mo", "Mo", "Mo", "Ir", "Ir", "Ir", "Ir", "Ir", "Ir", "Ir", "Ir", "Ir", "Ir", "Mo", "Mo", "Mo", "Mo", "Mo", "Mo", "Mo", "Mo", "Mo", "Mo", "Ir", "Ir", "Ir", "Ir", "Ir"], "cartesian_positions_angstrom": [[-8.438, 8.185, -16.815], [-6.852, 5.926, -16.798], [1.986, 4.817, -16.769], [0.367, 7.089, -16.729], [-5.243, 3.67, -16.717], [-0.494, 4.85, -15.676], [1.091, 2.592, -15.679], [-9.376, 5.971, -15.646], [-3.766, 9.355, -15.627], [-2.166, 7.128, -15.594], [-7.719, 10.247, -15.272], [-6.081, 8.005, -15.212], [-4.514, 5.768, -15.159], [-1.263, 1.219, -15.128], [-2.845, 3.466, -15.057], [-7.206, 5.818, -14.087], [-8.627, 8.077, -14.039], [0.153, 6.96, -13.964], [-5.549, 3.629, -13.926], [1.853, 4.692, -13.927], [-11.038, 6.535, -13.672], [-0.444, 3.21, -13.581], [-2.094, 5.456, -13.539], [-5.538, 9.962, -13.548], [-3.855, 7.693, -13.447], [-4.218, 5.206, -12.523], [-6.36, 7.665, -12.51], [-7.964, 10.201, -12.51], [-2.16, 2.054, -12.373], [-7.51, 4.262, -12.237], [0.038, 5.146, -12.239], [-1.61, 7.604, -12.174], [-10.309, 8.327, -12.177], [-9.984, 7.079, -10.08], [-6.077, 7.19, -10.072], [-1.965, 1.42, -10.013], [-7.992, 11.318, -10.111], [-4.073, 5.788, -10.026], [-7.929, 5.622, -10.036], [-1.961, 7.069, -9.872], [0.059, 5.714, -9.804], [-9.978, 8.445, -8.026], [-2.002, 2.86, -8.009], [-6.058, 8.532, -8.005], [-2.007, 8.564, -7.957], [-4.013, 4.279, -8.072], [-8.037, 9.939, -8.062], [-8.045, 4.246, -8.021], [0.047, 4.173, -7.968], [-8.019, 5.671, -6.015], [-6.015, 7.088, -6.015], [-4.01, 5.671, -6.015], [-2.005, 7.088, -6.015], [0.0, 0.0, -6.015], [-10.024, 7.088, -6.015], [0.0, 5.671, -6.015], [-2.005, 1.418, -6.015], [-6.015, 8.506, -4.01], [-8.019, 4.253, -4.01], [-6.015, 2.835, -4.01], [-4.01, 4.253, -4.01], [2.005, 2.835, -4.01], [-8.019, 9.924, -4.01], [-2.005, 2.835, -4.01], [0.0, 4.253, -4.01], [-8.019, 5.671, -2.005], [-6.015, 7.088, -2.005], [-4.01, 5.671, -2.005], [-2.005, 7.088, -2.005], [-12.029, 5.671, -2.005], [-10.024, 7.088, -2.005], [0.0, 5.671, -2.005], [-2.005, 1.418, -2.005], [-6.015, 8.506, 0.0], [-8.019, 4.253, 0.0], [-6.015, 2.835, 0.0], [-4.01, 4.253, 0.0], [2.005, 2.835, 0.0], [-8.019, 9.924, 0.0], [-2.005, 2.835, 0.0], [0.0, 4.253, 0.0], [-8.019, 5.671, 2.005], [-6.015, 7.088, 2.005], [-4.01, 5.671, 2.005], [-2.005, 7.088, 2.005], [0.0, 0.0, 2.005], [-10.024, 7.088, 2.005], [0.0, 5.671, 2.005], [-2.005, 1.418, 2.005], [-6.015, 8.506, 4.01], [-8.019, 4.253, 4.01], [-6.015, 2.835, 4.01], [-4.01, 4.253, 4.01], [-10.024, 8.506, 4.01], [-8.019, 9.924, 4.01], [-2.005, 2.835, 4.01], [0.0, 4.253, 4.01], [-8.019, 5.671, 6.015], [-6.015, 7.088, 6.015], [-4.01, 5.671, 6.015], [-2.005, 7.088, 6.015], [0.0, 0.0, 6.015], [-10.024, 7.088, 6.015], [0.0, 5.671, 6.015], [-2.005, 1.418, 6.015], [-8.038, 9.854, 7.931], [-7.996, 4.221, 8.017], [-4.009, 4.308, 8.078], [-0.006, 4.235, 8.084], [-6.024, 8.56, 7.918], [-2.015, 2.876, 8.004], [-1.962, 8.513, 8.028], [-10.045, 8.462, 8.042], [-7.975, 11.219, 9.893], [-1.954, 1.25, 9.879], [-4.077, 5.841, 9.997], [-7.965, 5.61, 10.02], [-6.147, 7.226, 9.914], [-0.044, 5.71, 10.065], [-9.991, 6.995, 10.048], [-1.992, 7.183, 10.102], [-6.4, 8.023, 12.219], [-1.537, 1.469, 12.222], [-3.237, 3.577, 12.28], [-8.074, 10.377, 12.299], [-4.76, 5.812, 12.332], [-9.74, 7.555, 12.435], [-1.898, 7.954, 12.499], [-7.796, 4.682, 12.515], [0.042, 5.259, 12.658], [-4.202, 7.97, 13.575], [-5.933, 10.149, 13.576], [-2.521, 5.652, 13.635], [-1.066, 3.36, 13.703], [0.456, 1.03, 13.718], [-8.203, 8.617, 14.011], [2.172, 5.233, 14.04], [-6.546, 6.311, 14.064], [-4.874, 4.072, 14.126], [0.638, 7.481, 14.105], [1.249, 3.037, 15.188], [-9.198, 6.444, 15.171], [-7.568, 4.202, 15.262], [-1.961, 7.612, 15.298], [-0.38, 5.325, 15.344], [-4.277, 6.252, 15.686], [-5.911, 8.482, 15.697], [-2.693, 3.941, 15.746], [-1.13, 1.675, 15.771], [-7.529, 10.722, 15.769], [-8.432, 8.506, 16.802], [1.988, 5.11, 16.85], [-6.814, 6.261, 16.833], [-5.213, 4.009, 16.878], [0.383, 7.399, 16.89], [-3.542, 8.298, 17.39], [-9.156, 4.894, 17.348], [-10.761, 7.15, 17.339], [-0.33, 3.734, 17.388], [-1.946, 6.029, 17.413], [-6.104, 8.32, 18.453], [-7.713, 10.581, 18.472], [-1.3, 1.507, 18.488], [-2.892, 3.79, 18.493], [-4.506, 6.056, 18.478], [-6.835, 4.672, 19.028], [-8.437, 6.931, 18.999], [1.993, 3.525, 19.009], [0.382, 5.802, 19.036], [-1.22, 8.081, 19.046], [-3.767, 8.098, 20.15], [-9.382, 4.689, 20.126], [-10.987, 6.96, 20.121], [-0.557, 3.565, 20.143], [-2.161, 5.839, 20.162], [-6.116, 6.735, 20.628], [-7.721, 8.996, 20.615], [2.701, 5.599, 20.631], [-2.909, 2.203, 20.654], [-4.507, 4.476, 20.656], [-8.66, 6.752, 21.731], [1.764, 3.36, 21.74], [0.158, 5.639, 21.766], [-1.444, 7.909, 21.779], [-7.045, 4.485, 21.761], [-5.373, 8.776, 22.299], [-6.987, 11.044, 22.274], [-0.562, 1.986, 22.287], [-2.166, 4.253, 22.309], [-3.77, 6.516, 22.33], [-6.337, 6.537, 23.385], [-7.939, 8.807, 23.358], [2.481, 5.433, 23.384], [-3.137, 2.018, 23.437], [-4.729, 4.271, 23.451]]}, "structure_relaxed_in_r2scan": {"lattice_angstrom": [[4.01, 5.671, 0.0], [-12.029, 5.671, 0.0], [-1.841, -0.808, 40.63]], "species": ["Ir", "Ir", "Ir", "Ir", "Ir", "Mo", "Mo", "Mo", "Mo", "Mo", "Mo", "Mo", "Mo", "Mo", "Mo", "Ir", "Ir", "Ir", "Ir", "Ir", "Ir", "Ir", "Ir", "Ir", "Ir", "As", "Ga", "As", "Ga", "As", "As", "Ga", "Ga", "As", "As", "As", "Ga", "Ga", "Ga", "As", "Ga", "Ga", "Ga", "Ga", "Ga", "As", "As", "As", "As", "Ga", "As", "Ga", "As", "Ga", "As", "Ga", "As", "Ga", "As", "Ga", "As", "Ga", "As", "Ga", "As", "Ga", "As", "Ga", "As", "Ga", "As", "Ga", "As", "Ga", "As", "Ga", "As", "Ga", "As", "Ga", "As", "Ga", "As", "Ga", "As", "Ga", "As", "Ga", "As", "Ga", "As", "Ga", "As", "Ga", "As", "Ga", "As", "Ga", "As", "Ga", "As", "Ga", "As", "Ga", "As", "As", "As", "As", "As", "Ga", "Ga", "Ga", "Ga", "Ga", "As", "Ga", "Ga", "As", "Ga", "As", "As", "Ga", "Ga", "As", "As", "Ga", "Ga", "Ga", "As", "As", "Ir", "Ir", "Ir", "Ir", "Ir", "Ir", "Ir", "Ir", "Ir", "Ir", "Mo", "Mo", "Mo", "Mo", "Mo", "Mo", "Mo", "Mo", "Mo", "Mo", "Ir", "Ir", "Ir", "Ir", "Ir", "Ir", "Ir", "Ir", "Ir", "Ir", "Mo", "Mo", "Mo", "Mo", "Mo", "Mo", "Mo", "Mo", "Mo", "Mo", "Ir", "Ir", "Ir", "Ir", "Ir", "Ir", "Ir", "Ir", "Ir", "Ir", "Mo", "Mo", "Mo", "Mo", "Mo", "Mo", "Mo", "Mo", "Mo", "Mo", "Ir", "Ir", "Ir", "Ir", "Ir"], "cartesian_positions_angstrom": [[-8.445, 8.22, -16.814], [-6.85, 5.948, -16.801], [1.983, 4.83, -16.764], [0.362, 7.1, -16.748], [-5.254, 3.687, -16.746], [-0.446, 4.866, -15.691], [1.109, 2.606, -15.655], [-9.306, 6.001, -15.626], [-3.732, 9.372, -15.627], [-2.148, 7.147, -15.595], [-7.722, 10.256, -15.254], [-6.095, 8.008, -15.172], [-4.494, 5.776, -15.114], [-1.277, 1.232, -15.084], [-2.898, 3.481, -15.044], [-7.164, 5.827, -14.06], [-8.632, 8.099, -14.033], [0.144, 6.945, -13.964], [-5.53, 3.62, -13.948], [1.838, 4.697, -13.93], [-11.038, 6.54, -13.683], [-0.477, 3.207, -13.571], [-2.11, 5.458, -13.572], [-5.536, 9.968, -13.571], [-3.854, 7.714, -13.48], [-4.178, 5.11, -12.477], [-6.344, 7.676, -12.495], [-7.948, 10.204, -12.476], [-2.191, 2.051, -12.366], [-7.565, 4.286, -12.167], [0.02, 5.121, -12.195], [-1.63, 7.606, -12.177], [-10.325, 8.331, -12.179], [-10.0, 7.077, -10.073], [-6.083, 7.186, -10.061], [-1.969, 1.431, -9.992], [-8.004, 11.304, -10.103], [-4.086, 5.768, -10.037], [-7.945, 5.62, -10.028], [-1.975, 7.051, -9.869], [0.06, 5.72, -9.795], [-9.988, 8.441, -8.03], [-2.007, 2.863, -8.008], [-6.054, 8.529, -8.011], [-2.014, 8.559, -7.967], [-4.019, 4.278, -8.058], [-8.039, 9.932, -8.044], [-8.047, 4.253, -8.006], [0.042, 4.178, -7.961], [-8.019, 5.671, -6.015], [-6.015, 7.088, -6.015], [-4.01, 5.671, -6.015], [-2.005, 7.088, -6.015], [0.0, 0.0, -6.015], [-10.024, 7.088, -6.015], [0.0, 5.671, -6.015], [-2.005, 1.418, -6.015], [-6.015, 8.506, -4.01], [-8.019, 4.253, -4.01], [-6.015, 2.835, -4.01], [-4.01, 4.253, -4.01], [2.005, 2.835, -4.01], [-8.019, 9.924, -4.01], [-2.005, 2.835, -4.01], [0.0, 4.253, -4.01], [-8.019, 5.671, -2.005], [-6.015, 7.088, -2.005], [-4.01, 5.671, -2.005], [-2.005, 7.088, -2.005], [-12.029, 5.671, -2.005], [-10.024, 7.088, -2.005], [0.0, 5.671, -2.005], [-2.005, 1.418, -2.005], [-6.015, 8.506, 0.0], [-8.019, 4.253, 0.0], [-6.015, 2.835, 0.0], [-4.01, 4.253, 0.0], [2.005, 2.835, 0.0], [-8.019, 9.924, 0.0], [-2.005, 2.835, 0.0], [0.0, 4.253, 0.0], [-8.019, 5.671, 2.005], [-6.015, 7.088, 2.005], [-4.01, 5.671, 2.005], [-2.005, 7.088, 2.005], [0.0, 0.0, 2.005], [-10.024, 7.088, 2.005], [0.0, 5.671, 2.005], [-2.005, 1.418, 2.005], [-6.015, 8.506, 4.01], [-8.019, 4.253, 4.01], [-6.015, 2.835, 4.01], [-4.01, 4.253, 4.01], [-10.024, 8.506, 4.01], [-8.019, 9.924, 4.01], [-2.005, 2.835, 4.01], [0.0, 4.253, 4.01], [-8.019, 5.671, 6.015], [-6.015, 7.088, 6.015], [-4.01, 5.671, 6.015], [-2.005, 7.088, 6.015], [0.0, 0.0, 6.015], [-10.024, 7.088, 6.015], [0.0, 5.671, 6.015], [-2.005, 1.418, 6.015], [-8.042, 9.873, 7.917], [-7.992, 4.225, 8.011], [-4.01, 4.322, 8.066], [-0.004, 4.242, 8.076], [-6.029, 8.581, 7.903], [-2.017, 2.877, 8.019], [-1.953, 8.506, 8.046], [-10.044, 8.475, 8.039], [-7.967, 11.244, 9.878], [-1.959, 1.258, 9.886], [-4.102, 5.838, 10.016], [-7.97, 5.642, 9.999], [-6.159, 7.267, 9.882], [-0.041, 5.703, 10.077], [-9.997, 7.029, 10.038], [-1.99, 7.179, 10.114], [-6.36, 8.04, 12.209], [-1.546, 1.474, 12.241], [-3.241, 3.603, 12.215], [-8.008, 10.389, 12.256], [-4.741, 5.802, 12.33], [-9.737, 7.667, 12.422], [-1.9, 7.947, 12.519], [-7.798, 4.75, 12.471], [0.178, 5.147, 12.626], [-4.193, 7.972, 13.602], [-5.898, 10.14, 13.617], [-2.545, 5.629, 13.71], [-1.108, 3.358, 13.718], [0.498, 1.032, 13.696], [-8.179, 8.628, 14.031], [2.213, 5.226, 14.04], [-6.538, 6.318, 14.056], [-4.887, 4.061, 14.142], [0.587, 7.456, 14.04], [1.239, 3.039, 15.146], [-9.153, 6.43, 15.14], [-7.551, 4.192, 15.24], [-1.953, 7.604, 15.277], [-0.363, 5.318, 15.302], [-4.287, 6.226, 15.667], [-5.923, 8.458, 15.717], [-2.727, 3.904, 15.768], [-1.155, 1.636, 15.727], [-7.555, 10.714, 15.768], [-8.415, 8.498, 16.829], [1.993, 5.086, 16.856], [-6.808, 6.243, 16.854], [-5.206, 3.992, 16.895], [0.392, 7.367, 16.877], [-3.559, 8.278, 17.341], [-9.164, 4.888, 17.304], [-10.764, 7.144, 17.276], [-0.35, 3.721, 17.34], [-1.958, 6.006, 17.361], [-6.106, 8.305, 18.438], [-7.712, 10.572, 18.445], [-1.295, 1.492, 18.441], [-2.894, 3.762, 18.478], [-4.511, 6.032, 18.464], [-6.852, 4.658, 19.012], [-8.448, 6.916, 18.989], [1.976, 3.505, 18.999], [0.358, 5.786, 19.019], [-1.227, 8.059, 19.033], [-3.767, 8.079, 20.133], [-9.378, 4.674, 20.102], [-10.986, 6.943, 20.096], [-0.558, 3.542, 20.122], [-2.157, 5.819, 20.13], [-6.128, 6.715, 20.596], [-7.736, 8.975, 20.584], [2.688, 5.578, 20.583], [-2.925, 2.173, 20.616], [-4.52, 4.454, 20.615], [-8.666, 6.731, 21.687], [1.778, 3.335, 21.684], [0.16, 5.606, 21.718], [-1.438, 7.88, 21.724], [-7.046, 4.463, 21.723], [-5.381, 8.761, 22.258], [-7.007, 11.03, 22.24], [-0.569, 1.956, 22.259], [-2.192, 4.222, 22.272], [-3.776, 6.492, 22.283], [-6.336, 6.514, 23.387], [-7.931, 8.784, 23.351], [2.484, 5.4, 23.367], [-3.14, 1.982, 23.426], [-4.738, 4.237, 23.427]]}}, {"contact_face": "(001)", "contact_strains_percent": [4.6, -1.3], "area_angstrom2": 113.7, "formula": "As66Ga66Ir54Mo54", "electron_barrier_eV": 0.45, "hole_barrier_eV": 0.78, "interface_energy_J_per_m2": 1.33, "rough_electron_barriers_at_the_semiconductors_upper_and_lower_faces_from_the_field_in_its_middle_eV": [0.37, 0.52], "k_mesh": [4, 2, 1], "largest_force_eV_per_angstrom": 0.114, "relaxation_settled": true, "thickest_mixed_layer_angstrom": 0.0, "contact_atoms": 108, "contact_atoms_over_3.6_angstrom_from_the_semiconductors": 72, "structure_from_the_learned_potential": {"lattice_angstrom": [[-8.019, 5.671, 0.0], [-4.01, -11.341, 0.0], [-3.324, 3.464, 40.586]], "species": ["Ir", "Ir", "Ir", "Ir", "Ir", "Ir", "Ir", "Ir", "Ir", "Mo", "Mo", "Mo", "Mo", "Mo", "Mo", "Mo", "Mo", "Mo", "Mo", "Mo", "Mo", "Mo", "Mo", "Mo", "Mo", "Mo", "Mo", "Ir", "Ir", "Ir", "Ir", "Ir", "Ir", "Ir", "Ir", "Ir", "As", "As", "Ga", "Ga", "As", "As", "Ga", "Ga", "As", "Ga", "Ga", "As", "Ga", "As", "Ga", "As", "As", "Ga", "As", "Ga", "Ga", "Ga", "Ga", "Ga", "Ga", "Ga", "As", "As", "As", "As", "As", "Ga", "As", "Ga", "As", "Ga", "As", "Ga", "As", "Ga", "As", "Ga", "As", "Ga", "As", "Ga", "As", "Ga", "As", "Ga", "As", "Ga", "As", "Ga", "As", "Ga", "As", "Ga", "As", "Ga", "As", "Ga", "As", "Ga", "As", "Ga", "As", "Ga", "As", "Ga", "As", "Ga", "As", "Ga", "As", "Ga", "As", "Ga", "As", "Ga", "As", "Ga", "As", "Ga", "As", "Ga", "As", "Ga", "As", "Ga", "As", "Ga", "As", "Ga", "As", "Ga", "As", "Ga", "As", "Ga", "As", "As", "As", "As", "Ga", "As", "As", "Ga", "Ga", "Ga", "Ga", "Ga", "Ga", "As", "Ga", "As", "As", "Ga", "As", "Ga", "As", "Ga", "As", "Ga", "As", "Ga", "As", "As", "Ga", "Ga", "As", "As", "Ir", "Ir", "Ir", "Ir", "Ir", "Ir", "Ir", "Ir", "Ir", "Mo", "Mo", "Mo", "Mo", "Mo", "Mo", "Mo", "Mo", "Mo", "Mo", "Mo", "Mo", "Mo", "Mo", "Mo", "Mo", "Mo", "Mo", "Ir", "Ir", "Ir", "Ir", "Ir", "Ir", "Ir", "Ir", "Ir", "Ir", "Ir", "Ir", "Ir", "Ir", "Ir", "Ir", "Ir", "Ir", "Mo", "Mo", "Mo", "Mo", "Mo", "Mo", "Mo", "Mo", "Mo", "Mo", "Mo", "Mo", "Mo", "Mo", "Mo", "Mo", "Mo", "Mo", "Ir", "Ir", "Ir", "Ir", "Ir", "Ir", "Ir", "Ir", "Ir"], "cartesian_positions_angstrom": [[-5.637, 0.008, -17.077], [-6.986, 2.532, -17.078], [-8.334, -4.349, -17.071], [-6.995, -6.873, -17.062], [-5.653, -9.411, -17.052], [-4.308, -2.513, -17.043], [-8.322, 5.072, -17.039], [-9.672, -1.837, -17.031], [-2.981, -5.004, -17.014], [-7.004, -2.169, -16.362], [-4.319, 2.242, -16.352], [-9.654, -6.584, -16.333], [-8.367, 0.359, -16.319], [-5.627, -4.718, -16.305], [-2.976, -0.3, -16.3], [-11.019, -4.044, -16.292], [-4.307, -7.2, -16.27], [-1.659, -2.807, -16.276], [-6.222, 1.253, -14.774], [-6.387, -8.119, -14.767], [-7.579, 3.761, -14.761], [-7.73, -5.616, -14.727], [-0.97, 0.677, -14.72], [-4.928, -1.233, -14.711], [-9.023, -3.136, -14.696], [-2.354, -6.239, -14.64], [-3.614, -3.744, -14.63], [-6.372, -3.41, -14.079], [-7.568, -0.917, -14.058], [-10.405, -5.348, -13.98], [-3.579, 1.012, -13.968], [-4.988, 3.491, -13.96], [-8.838, 1.608, -13.919], [-5.087, -5.945, -13.852], [-3.773, -8.482, -13.811], [-2.198, -1.489, -13.812], [-7.227, -6.829, -12.443], [-8.128, 4.881, -12.447], [-6.731, 2.463, -12.394], [-5.845, -9.185, -12.369], [-4.124, -0.761, -12.372], [-7.772, -2.638, -12.283], [-10.064, -3.644, -12.183], [-4.945, -3.886, -12.175], [-3.416, -6.698, -12.17], [-2.42, -3.325, -12.117], [-8.978, -0.194, -12.141], [-6.161, 1.53, -10.12], [-7.836, -5.783, -10.163], [-1.987, 1.437, -10.036], [-4.093, 0.174, -10.082], [-5.872, -4.332, -9.956], [-9.958, -4.479, -9.952], [-8.061, 5.628, -10.022], [-2.066, -4.126, -9.819], [-8.112, 0.089, -9.893], [-3.9, -5.734, -9.834], [-9.962, -2.911, -8.03], [-6.025, 2.846, -8.036], [-5.983, -2.815, -8.016], [-6.01, -8.514, -8.008], [-2.085, -2.698, -7.9], [-4.071, -1.304, -8.079], [-7.994, -7.106, -8.075], [-8.014, -1.442, -8.026], [-8.042, 4.241, -8.014], [-3.951, -7.209, -7.952], [-4.01, 0.0, -6.015], [-6.015, -4.253, -6.015], [-8.019, -5.671, -6.015], [-6.015, 1.418, -6.015], [-4.01, -11.341, -6.015], [-2.005, -4.253, -6.015], [-4.01, -5.671, -6.015], [-2.005, 1.418, -6.015], [-8.019, 0.0, -6.015], [-10.024, -4.253, -6.015], [-6.015, -8.506, -4.01], [-4.01, -1.418, -4.01], [-6.015, -2.835, -4.01], [-8.019, -7.088, -4.01], [-10.024, -2.835, -4.01], [-8.019, 4.253, -4.01], [-2.005, -2.835, -4.01], [-4.01, -7.088, -4.01], [-6.015, 2.835, -4.01], [-8.019, -1.418, -4.01], [-4.01, -5.671, -2.005], [-2.005, 1.418, -2.005], [-4.01, 0.0, -2.005], [-6.015, -4.253, -2.005], [-8.019, 0.0, -2.005], [-10.024, -4.253, -2.005], [0.0, 0.0, -2.005], [-2.005, -4.253, -2.005], [-8.019, -5.671, -2.005], [-6.015, 1.418, -2.005], [-2.005, -2.835, 0.0], [-4.01, -7.088, 0.0], [-6.015, -8.506, 0.0], [-4.01, -1.418, 0.0], [-6.015, 2.835, 0.0], [-8.019, -1.418, 0.0], [-10.024, -2.835, 0.0], [-8.019, 4.253, 0.0], [-6.015, -2.835, 0.0], [-8.019, -7.088, 0.0], [0.0, 0.0, 2.005], [-2.005, -4.253, 2.005], [-4.01, -5.671, 2.005], [-6.015, -9.924, 2.005], [-8.019, -5.671, 2.005], [-6.015, 1.418, 2.005], [-8.019, 0.0, 2.005], [-10.024, -4.253, 2.005], [-4.01, 0.0, 2.005], [-6.015, -4.253, 2.005], [-10.024, -2.835, 4.01], [-8.019, 4.253, 4.01], [-2.005, -2.835, 4.01], [-4.01, -7.088, 4.01], [-6.015, -2.835, 4.01], [-8.019, -7.088, 4.01], [-6.015, 2.835, 4.01], [-8.019, -1.418, 4.01], [-6.015, -8.506, 4.01], [-4.01, -1.418, 4.01], [-8.019, 0.0, 6.015], [-10.024, -4.253, 6.015], [0.0, 0.0, 6.015], [-2.005, -4.253, 6.015], [-4.01, 0.0, 6.015], [-6.015, -4.253, 6.015], [-8.019, -5.671, 6.015], [-6.015, 1.418, 6.015], [-4.01, -5.671, 6.015], [-2.005, 1.418, 6.015], [-7.963, -7.223, 7.939], [-4.033, -1.426, 8.017], [-4.01, -7.114, 8.058], [-6.098, -2.677, 7.869], [-7.999, 4.225, 8.073], [-8.087, -1.298, 8.079], [-6.017, 2.819, 8.009], [-9.99, -2.818, 8.022], [-2.024, -2.829, 8.035], [-5.952, -8.592, 8.034], [-7.911, -5.734, 9.796], [-4.133, -5.464, 9.846], [-6.123, -4.078, 9.806], [-4.051, -0.046, 10.028], [-1.936, 1.177, 9.949], [-9.883, -4.348, 9.957], [-8.094, 0.16, 10.096], [-5.994, 1.434, 10.044], [-7.836, 5.538, 10.159], [-2.134, -4.122, 10.162], [-6.467, -3.27, 12.098], [-7.464, -6.745, 12.139], [-8.946, -3.912, 12.175], [-5.015, -5.821, 12.216], [-6.003, -9.36, 12.191], [-3.715, -8.367, 12.25], [-8.133, -0.763, 12.381], [-5.835, 2.148, 12.375], [-2.725, -3.155, 12.412], [-4.113, -0.784, 12.457], [-7.206, 4.509, 12.451], [-3.731, 2.852, 13.803], [-6.198, -1.486, 13.819], [-9.067, -5.946, 13.845], [-4.828, -4.073, 13.867], [-0.958, -2.187, 13.968], [-3.587, -6.599, 13.982], [-7.574, 1.007, 13.975], [-2.372, 0.307, 13.989], [-10.361, -3.418, 14.082], [-7.616, -3.745, 14.641], [-6.348, -6.256, 14.678], [-4.986, -8.831, 14.702], [-8.943, -1.238, 14.716], [-4.96, 0.678, 14.726], [-7.704, 5.713, 14.734], [-3.568, -1.915, 14.77], [-6.365, 3.215, 14.771], [-2.203, -4.423, 14.769], [-5.65, -2.815, 16.276], [-8.301, -7.205, 16.279], [-6.971, -0.304, 16.299], [-2.975, 1.619, 16.298], [-9.618, -4.719, 16.314], [-4.328, -5.316, 16.313], [-1.612, -0.92, 16.334], [-8.312, 2.232, 16.349], [-2.978, -7.835, 16.366], [-6.972, -5.007, 17.014], [-5.644, -7.511, 17.028], [-4.297, -0.606, 17.041], [-8.3, -2.512, 17.044], [-5.636, 1.925, 17.053], [-6.976, 4.46, 17.062], [-4.305, -10.025, 17.071], [-2.957, -3.145, 17.076], [-9.63, 0.008, 17.079], [-7.631, 0.973, 18.737], [-10.31, -3.436, 18.731], [-6.299, -1.544, 18.722], [-8.972, -5.957, 18.729], [-4.974, -4.062, 18.725], [-0.957, -2.174, 18.747], [-7.646, -8.467, 18.719], [-3.64, -6.575, 18.735], [-2.3, 0.35, 18.728], [-4.965, 0.66, 19.479], [-7.635, -3.752, 19.482], [-3.635, -1.861, 19.479], [-6.307, -6.264, 19.476], [-2.29, -4.388, 19.494], [-6.3, 3.179, 19.483], [-4.978, -8.778, 19.476], [-8.968, -1.24, 19.483], [-11.65, -5.635, 19.484], [-6.962, -0.294, 21.11], [-9.64, -4.692, 21.108], [-5.637, -2.802, 21.115], [-8.302, -7.214, 21.108], [-4.309, -5.313, 21.113], [-8.296, 2.223, 21.109], [-2.961, 1.609, 21.106], [-2.963, -7.836, 21.101], [-1.62, -0.919, 21.099], [-5.627, 1.92, 21.866], [-8.302, -2.493, 21.86], [-4.303, -0.595, 21.856], [-6.977, -5.003, 21.868], [-2.967, -3.112, 21.852], [-6.962, 4.44, 21.852], [-5.641, -7.524, 21.856], [-9.638, 0.026, 21.854], [-4.298, -10.045, 21.836]]}, "structure_relaxed_in_r2scan": {"lattice_angstrom": [[-8.019, 5.671, 0.0], [-4.01, -11.341, 0.0], [-3.325, 3.457, 40.562]], "species": ["Ir", "Ir", "Ir", "Ir", "Ir", "Ir", "Ir", "Ir", "Ir", "Mo", "Mo", "Mo", "Mo", "Mo", "Mo", "Mo", "Mo", "Mo", "Mo", "Mo", "Mo", "Mo", "Mo", "Mo", "Mo", "Mo", "Mo", "Ir", "Ir", "Ir", "Ir", "Ir", "Ir", "Ir", "Ir", "Ir", "As", "As", "Ga", "Ga", "As", "As", "Ga", "Ga", "As", "Ga", "Ga", "As", "Ga", "As", "Ga", "As", "As", "Ga", "As", "Ga", "Ga", "Ga", "Ga", "Ga", "Ga", "Ga", "As", "As", "As", "As", "As", "Ga", "As", "Ga", "As", "Ga", "As", "Ga", "As", "Ga", "As", "Ga", "As", "Ga", "As", "Ga", "As", "Ga", "As", "Ga", "As", "Ga", "As", "Ga", "As", "Ga", "As", "Ga", "As", "Ga", "As", "Ga", "As", "Ga", "As", "Ga", "As", "Ga", "As", "Ga", "As", "Ga", "As", "Ga", "As", "Ga", "As", "Ga", "As", "Ga", "As", "Ga", "As", "Ga", "As", "Ga", "As", "Ga", "As", "Ga", "As", "Ga", "As", "Ga", "As", "Ga", "As", "Ga", "As", "Ga", "As", "As", "As", "As", "Ga", "As", "As", "Ga", "Ga", "Ga", "Ga", "Ga", "Ga", "As", "Ga", "As", "As", "Ga", "As", "Ga", "As", "Ga", "As", "Ga", "As", "Ga", "As", "As", "Ga", "Ga", "As", "As", "Ir", "Ir", "Ir", "Ir", "Ir", "Ir", "Ir", "Ir", "Ir", "Mo", "Mo", "Mo", "Mo", "Mo", "Mo", "Mo", "Mo", "Mo", "Mo", "Mo", "Mo", "Mo", "Mo", "Mo", "Mo", "Mo", "Mo", "Ir", "Ir", "Ir", "Ir", "Ir", "Ir", "Ir", "Ir", "Ir", "Ir", "Ir", "Ir", "Ir", "Ir", "Ir", "Ir", "Ir", "Ir", "Mo", "Mo", "Mo", "Mo", "Mo", "Mo", "Mo", "Mo", "Mo", "Mo", "Mo", "Mo", "Mo", "Mo", "Mo", "Mo", "Mo", "Mo", "Ir", "Ir", "Ir", "Ir", "Ir", "Ir", "Ir", "Ir", "Ir"], "cartesian_positions_angstrom": [[-5.628, 0.011, -17.054], [-6.984, 2.534, -17.051], [-8.335, -4.361, -17.048], [-6.991, -6.872, -17.046], [-5.64, -9.409, -17.034], [-4.294, -2.504, -17.021], [-8.314, 5.076, -17.026], [-9.66, -1.829, -16.999], [-2.974, -5.008, -16.996], [-7.012, -2.169, -16.377], [-4.33, 2.242, -16.36], [-9.64, -6.597, -16.337], [-8.334, 0.362, -16.316], [-5.621, -4.719, -16.299], [-2.984, -0.272, -16.297], [-10.998, -4.047, -16.293], [-4.308, -7.215, -16.28], [-1.653, -2.791, -16.269], [-6.211, 1.257, -14.744], [-6.392, -8.118, -14.778], [-7.595, 3.759, -14.757], [-7.732, -5.586, -14.709], [-0.965, 0.684, -14.73], [-4.947, -1.247, -14.713], [-9.019, -3.13, -14.691], [-2.369, -6.242, -14.648], [-3.621, -3.748, -14.659], [-6.353, -3.409, -14.079], [-7.552, -0.89, -14.056], [-10.391, -5.345, -13.972], [-3.583, 1.007, -13.992], [-4.976, 3.494, -13.996], [-8.861, 1.604, -13.922], [-5.089, -5.959, -13.854], [-3.782, -8.488, -13.859], [-2.19, -1.485, -13.84], [-7.199, -6.855, -12.422], [-8.111, 4.869, -12.424], [-6.816, 2.539, -12.387], [-5.88, -9.163, -12.371], [-4.126, -0.793, -12.359], [-7.798, -2.625, -12.289], [-10.096, -3.613, -12.18], [-4.906, -3.839, -12.181], [-3.413, -6.727, -12.12], [-2.428, -3.325, -12.113], [-9.006, -0.199, -12.156], [-6.157, 1.561, -10.136], [-7.833, -5.779, -10.149], [-1.992, 1.443, -10.046], [-4.098, 0.171, -10.097], [-5.876, -4.322, -9.97], [-9.97, -4.473, -9.956], [-8.071, 5.628, -10.011], [-2.059, -4.112, -9.803], [-8.098, 0.087, -9.925], [-3.897, -5.723, -9.804], [-9.955, -2.909, -8.039], [-6.03, 2.838, -8.045], [-5.981, -2.821, -8.026], [-6.019, -8.513, -8.019], [-2.09, -2.692, -7.895], [-4.076, -1.295, -8.068], [-8.004, -7.102, -8.055], [-8.009, -1.437, -8.025], [-8.042, 4.242, -7.999], [-3.956, -7.213, -7.936], [-4.01, 0.0, -6.015], [-6.015, -4.253, -6.015], [-8.019, -5.671, -6.015], [-6.015, 1.418, -6.015], [-4.01, -11.341, -6.015], [-2.005, -4.253, -6.015], [-4.01, -5.671, -6.015], [-2.005, 1.418, -6.015], [-8.019, 0.0, -6.015], [-10.024, -4.253, -6.015], [-6.015, -8.506, -4.01], [-4.01, -1.418, -4.01], [-6.015, -2.835, -4.01], [-8.019, -7.088, -4.01], [-10.024, -2.835, -4.01], [-8.019, 4.253, -4.01], [-2.005, -2.835, -4.01], [-4.01, -7.088, -4.01], [-6.015, 2.835, -4.01], [-8.019, -1.418, -4.01], [-4.01, -5.671, -2.005], [-2.005, 1.418, -2.005], [-4.01, 0.0, -2.005], [-6.015, -4.253, -2.005], [-8.019, 0.0, -2.005], [-10.024, -4.253, -2.005], [0.0, 0.0, -2.005], [-2.005, -4.253, -2.005], [-8.019, -5.671, -2.005], [-6.015, 1.418, -2.005], [-2.005, -2.835, 0.0], [-4.01, -7.088, 0.0], [-6.015, -8.506, 0.0], [-4.01, -1.418, 0.0], [-6.015, 2.835, 0.0], [-8.019, -1.418, 0.0], [-10.024, -2.835, 0.0], [-8.019, 4.253, 0.0], [-6.015, -2.835, 0.0], [-8.019, -7.088, 0.0], [0.0, 0.0, 2.005], [-2.005, -4.253, 2.005], [-4.01, -5.671, 2.005], [-6.015, -9.924, 2.005], [-8.019, -5.671, 2.005], [-6.015, 1.418, 2.005], [-8.019, 0.0, 2.005], [-10.024, -4.253, 2.005], [-4.01, 0.0, 2.005], [-6.015, -4.253, 2.005], [-10.024, -2.835, 4.01], [-8.019, 4.253, 4.01], [-2.005, -2.835, 4.01], [-4.01, -7.088, 4.01], [-6.015, -2.835, 4.01], [-8.019, -7.088, 4.01], [-6.015, 2.835, 4.01], [-8.019, -1.418, 4.01], [-6.015, -8.506, 4.01], [-4.01, -1.418, 4.01], [-8.019, 0.0, 6.015], [-10.024, -4.253, 6.015], [0.0, 0.0, 6.015], [-2.005, -4.253, 6.015], [-4.01, 0.0, 6.015], [-6.015, -4.253, 6.015], [-8.019, -5.671, 6.015], [-6.015, 1.418, 6.015], [-4.01, -5.671, 6.015], [-2.005, 1.418, 6.015], [-7.964, -7.223, 7.926], [-4.028, -1.423, 8.004], [-4.005, -7.111, 8.055], [-6.095, -2.674, 7.868], [-8.004, 4.23, 8.057], [-8.088, -1.296, 8.066], [-6.021, 2.818, 8.023], [-9.986, -2.83, 8.036], [-2.024, -2.837, 8.045], [-5.949, -8.594, 8.048], [-7.903, -5.721, 9.776], [-4.117, -5.461, 9.853], [-6.105, -4.069, 9.795], [-4.06, -0.048, 10.026], [-1.946, 1.186, 9.962], [-9.885, -4.338, 9.974], [-8.094, 0.148, 10.109], [-6.0, 1.439, 10.051], [-7.833, 5.539, 10.159], [-2.128, -4.101, 10.164], [-6.48, -3.25, 12.1], [-7.465, -6.772, 12.092], [-8.915, -3.855, 12.188], [-5.011, -5.835, 12.193], [-6.035, -9.327, 12.201], [-3.722, -8.362, 12.26], [-8.133, -0.785, 12.371], [-5.862, 2.166, 12.383], [-2.779, -3.106, 12.408], [-4.093, -0.792, 12.439], [-7.184, 4.477, 12.429], [-3.745, 2.855, 13.856], [-6.183, -1.488, 13.854], [-9.072, -5.962, 13.856], [-4.853, -4.075, 13.887], [-0.951, -2.193, 14.004], [-3.578, -6.568, 13.987], [-7.572, 0.997, 14.005], [-2.358, 0.312, 13.991], [-10.345, -3.423, 14.089], [-7.636, -3.751, 14.684], [-6.363, -6.258, 14.674], [-4.984, -8.824, 14.703], [-8.956, -1.253, 14.725], [-4.959, 0.687, 14.742], [-7.709, 5.734, 14.723], [-3.573, -1.922, 14.77], [-6.373, 3.213, 14.788], [-2.186, -4.438, 14.751], [-5.636, -2.806, 16.269], [-8.297, -7.216, 16.296], [-6.974, -0.283, 16.309], [-2.955, 1.623, 16.304], [-9.614, -4.715, 16.319], [-4.315, -5.307, 16.319], [-1.602, -0.933, 16.346], [-8.319, 2.232, 16.365], [-2.982, -7.848, 16.377], [-6.968, -5.009, 17.008], [-5.63, -7.504, 17.008], [-4.294, -0.602, 17.036], [-8.281, -2.506, 17.04], [-5.626, 1.924, 17.045], [-6.972, 4.463, 17.055], [-4.312, -10.038, 17.056], [-2.957, -3.147, 17.06], [-9.626, 0.007, 17.066], [-7.622, 0.965, 18.744], [-10.305, -3.437, 18.734], [-6.293, -1.549, 18.737], [-8.963, -5.954, 18.73], [-4.97, -4.067, 18.732], [-0.955, -2.174, 18.749], [-7.637, -8.471, 18.73], [-3.639, -6.581, 18.741], [-2.301, 0.345, 18.74], [-4.969, 0.659, 19.484], [-7.637, -3.749, 19.474], [-3.631, -1.858, 19.474], [-6.308, -6.266, 19.468], [-2.282, -4.388, 19.49], [-6.296, 3.185, 19.48], [-4.973, -8.789, 19.47], [-8.969, -1.231, 19.476], [-11.654, -5.636, 19.481], [-6.958, -0.285, 21.102], [-9.64, -4.688, 21.098], [-5.632, -2.801, 21.104], [-8.307, -7.214, 21.089], [-4.307, -5.316, 21.102], [-8.293, 2.235, 21.097], [-2.956, 1.605, 21.093], [-2.962, -7.836, 21.085], [-1.611, -0.918, 21.086], [-5.625, 1.918, 21.844], [-8.296, -2.49, 21.844], [-4.304, -0.6, 21.842], [-6.968, -5.004, 21.841], [-2.967, -3.118, 21.833], [-6.956, 4.438, 21.832], [-5.642, -7.525, 21.827], [-9.636, 0.025, 21.838], [-4.299, -10.041, 21.82]]}}], "notes_on_the_results": {"notes": ["the search could add or remove atoms at the chemical potentials given, as if from a reservoir, and the interface energy includes what that gained; had the two crystals been their only source, with pure elements left over, the same cells would give 1.41 J/m², or less if those elements reacted in turn", "the calculated gap is 0.2 to 0.4 eV narrower than the measured one"]}, "run_times": ["structure search with the learned potential PET-MAD, 8 runs (186 to 279 atoms): 578 to 1,496 s each on 16 vCPUs (AMD EPYC, Intel Xeon).", "r²SCAN relaxation in our DFT code, 2 runs (195 to 240 atoms): 346 to 407 s each on 60 vCPUs (Intel Xeon).", "r²SCAN single point in our DFT code (195 atoms): 747 s on 60 vCPUs (Intel Xeon).", "r²SCAN single point in our DFT code (240 atoms): 416 s on 60 vCPUs (AMD EPYC)."]}